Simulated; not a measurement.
{"formula": "Hf2Co3Ru", "space_group": "R-3m", "property": "Bader charges", "method": {"name": "r²SCAN, with Bader's analysis of the density", "program": "our DFT code", "known_error": "In our tests on over 100 crystals, our DFT code's and VASP's mean charges of an element differed by 0.01 e in the median, and by about 0.3 e at most, in perchlorates, where our DFT code's match a calculation with all the electrons."}, "notes": ["A Bader charge is not an oxidation state: in a salt it's usually smaller, and in an alloy it also counts how the atoms share the space.", "Our own script averages the atoms' charges, and gives any maximum of the density on a bond between two like atoms of a non-metal or metalloid to those atoms.", "Electrons between the atoms, as in an electride, count as an atom's unless the density has a maximum there.", "The values leave out spin–orbit coupling.", "The remaining notes are on the crystal's structure and ground state.", "r²SCAN puts the magnetic metals Cr, Fe and Co too low in energy beside many of their compounds, so one that has been made can seem unstable, most of all where that element is among its competing phases.", "r²SCAN can give a metal moments that are too large, or that the real one lacks, and can choose the wrong order."], "structure": {"cell": {"a": 4.888, "c": 12.524}, "sites": [["Hf", "6c", 0, 0, 0.3773], ["Ru", "3a", 0, 0, 0], ["Co", "9d", 0.5, 0, 0.5]], "relaxed_in": "r²SCAN", "starting_structure": "a guess, made by putting other elements into a known structure and scaling its cell"}, "values": {"mean_charges_e": {"Hf": 1.46, "Co": -0.53, "Ru": -1.31}, "mean_basin_volumes_Å3": {"Hf": 13.7, "Ru": 18.6, "Co": 13.4}}, "ground_state": {"method": "r²SCAN", "program": "our DFT code", "energy_above_hull_meV_per_atom": 123, "magnetic_order": "ferromagnetic"}, "run_times": {"this_property": ["Our DFT code, r²SCAN single point with Bader charges (6 atoms, 1,024 k-points, spin-polarised): 72 s on 4 vCPUs (AMD EPYC)."]}}